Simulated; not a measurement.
{"formula": "Ca2Zn5Ge3", "space_group": "Ibam", "property": "relaxed structure and formation energy", "method": {"name": "r²SCAN", "program": "dft", "known_error": "On alloys and other crystals with few anions or none in our tests, it missed measured formation enthalpies by 0.05 eV per atom and volumes by 1.5% on average. Its competing phases and elements may have used any of our builds. Put on one zero, their energies agreed within 0.13 meV per atom in nine of ten, but about one magnetic run in fifty ended in another state."}, "notes": ["A learned potential took the relaxation's first steps, and DFT finished it. No distortion of lower symmetry was looked for, except any that an order of spins or orbitals brings, so the crystal may be unstable against one.", "The hull is built from a list of measured and predicted phases of these elements, in the same method. Most of those were relaxed by a learned potential and then loosely by DFT, which in a few left the potential's cell as it was.", "The states at the Fermi level are averaged over about 0.1 eV.", "A label such as Zn1 counts that element's sites, in the structure's order.", "The formation energy is relative to fcc Ca, hcp Zn and diamond Ge.", "Our list of phases has no other structure of this formula, so none was compared."], "values": {"formation_energy_eV_per_atom": -0.392, "energy_above_hull_meV_per_atom": 9, "cohesive_energy_eV_per_atom": 2.71, "band_gap_eV": 0.0, "states_at_fermi_level_per_eV_per_atom": 0.16, "unenhanced_sommerfeld_coefficient_mJ_per_K2_per_mol_of_atoms": 0.37, "density_g_per_cm3": 5.57, "volume_Å3_per_atom": 18.63, "magnetic_order": "none", "dimensions_of_bonding": 3, "is_polar": false, "nearest_neighbours_Å": {"Zn–Ge": 2.44, "Zn–Zn": 2.54, "Ca–Ge": 3.16}, "neighbours": {"Ca": "6 Ge (3 at 3.16, 1 at 3.17 and 2 at 3.37 Å) and 10 Zn at 3.18 to 3.44 Å", "Zn1": "4 Ge at 2.58 Å, 4 Zn (2 at 2.85 and 2 at 2.93 Å) and 4 Ca at 3.44 Å", "Zn2": "5 Zn (2 at 2.54, 1 at 2.85 and 2 at 2.93 Å), 3 Ge (2 at 2.54 and 1 at 3.04 Å) and 4 Ca (2 at 3.41 and 2 at 3.42 Å) [distorted cuboctahedron]", "Zn3": "3 Ge (1 at 2.44 and 2 at 2.54 Å), 2 Zn at 2.54 Å and 4 Ca (2 at 3.18, 1 at 3.19 and 1 at 3.24 Å)", "Ge1": "6 Zn (4 at 2.54 and 2 at 3.04 Å), 2 Ge at 2.93 Å and 4 Ca at 3.37 Å [distorted cuboctahedron]", "Ge2": "5 Zn (1 at 2.44, 2 at 2.54 and 2 at 2.58 Å) and 4 Ca (3 at 3.16 and 1 at 3.17 Å)"}, "lowest_mixture_of_other_formulas": [{"formula": "Ca2Zn6Ge3", "space_group": "P-62m", "share_of_atoms": 0.825, "formation_energy_eV_per_atom": -0.373, "structure_is_from": "OQMD"}, {"formula": "CaZnGe", "space_group": "P6_3/mmc", "share_of_atoms": 0.15, "formation_energy_eV_per_atom": -0.624, "structure_is_from": "the Materials Project"}, {"formula": "Ge", "share_of_atoms": 0.025}], "energy_above_that_mixture_meV_per_atom": 9}, "structure": {"cell": {"a": 10.812, "b": 11.781, "c": 5.851}, "sites": [["Ca", "8j", 0.2456, 0.3755, 0], ["Zn", "4a", 0, 0, 0.25], ["Zn", "8g", 0, 0.2418, 0.25], ["Zn", "8j", 0.1313, 0.6293, 0], ["Ge", "4b", 0.5, 0, 0.25], ["Ge", "8j", 0.1429, 0.1233, 0]], "relaxed_in": "r²SCAN", "before_relaxation": {"source": "a calculated one from the Alexandria database", "space_group": "Ibam", "cell": {"a": 10.987, "b": 11.906, "c": 5.887}, "sites": [["Ca", "8j", 0.2468, 0.3756, 0], ["Zn", "4a", 0, 0, 0.25], ["Zn", "8g", 0, 0.2421, 0.25], ["Zn", "8j", 0.1324, 0.6301, 0], ["Ge", "4b", 0.5, 0, 0.25], ["Ge", "8j", 0.1432, 0.123, 0]]}}, "notes_on_the_results": {"notes": ["The relaxed crystal is itself among the listed phases, one from Alexandria.", "No lower state came from starting with parallel spins.", "Its electrons could fill whole bands, but these overlap the next by at least 0.93 eV."]}, "run_times": {"relaxation_and_ground_state": ["The learned potential PET-MAD, first guess at the structure, which DFT may not use (20 atoms): 19 s on 4 vCPUs (Intel Xeon).", "r²SCAN single point, 2 runs (20 atoms): 34 s (96 k-points, light settings) and 40 s (32 k-points, spin-polarised) on 4 vCPUs (Intel Xeon).", "r²SCAN single point, 3 runs (20 atoms): from 14 s (96 k-points, spin-polarised, light settings) to 19 s (288 k-points) on 16 vCPUs (Intel Xeon), summing to 48 s.", "r²SCAN relaxation (20 atoms, 144 k-points, 6 steps): 41 s on 16 vCPUs (Intel Xeon).", "r²SCAN single point with band energies (20 atoms, 144 k-points, bands at 122 k-points): 56 s on 16 vCPUs (Intel Xeon).", "Together these used 45 vCPU-minutes."]}}